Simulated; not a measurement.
{"formula": "Bi4GeS7", "space_group": "Cm", "property": "surface energy and band edges", "of": {"face": "(0 0 1)", "terminations": ["S, with Bi at 0.27 Å beneath it as cut", "S, with Bi at 0.65 Å beneath it as cut"]}, "method": {"name": "r²SCAN+rVV10 on a slab", "program": "dft"}, "notes": ["The cut breaks 3.9 Bi–S (2.83 Å) bonds per nm², besides 3.9 Bi–S (3.34 Å) contacts, for the two new faces together.", "The slab's two sides differ, so its energy and stress are their means, and any pair of numbers is in the order of the terminations.", "The slab is bare and stoichiometric. A learned potential (PET-OMat) chose its cut.", "The values leave out spin–orbit coupling.", "The remaining notes are on the crystal's structure and ground state.", "The ground state's two gaps alone don't show whether spin–orbit coupling has inverted the bands.", "Without spin–orbit coupling, the gap in r²SCAN+rVV10 of a compound of Pb, Bi or Po can be far wider than the real one, as it is in PbTe and Bi₂Te₃.", "With spin–orbit coupling a gap in r²SCAN+rVV10 is usually too narrow, unless the bands are inverted, so it needn't be nearer the real one than the gap without."], "caution": "Some of these results are doubtful; see the notes after them.", "structure": {"cell": {"a": 12.954, "b": 3.948, "c": 11.982, "beta": 105.05}, "sites": [["Bi", "2a", 0, 0, 0], ["Bi", "2a", 0.1419, 0, 0.426], ["Bi", "2a", 0.3061, 0, 0.1527], ["Bi", "2a", 0.6611, 0, 0.7484], ["Ge", "2a", 0.8962, 0, 0.5712], ["S", "2a", 0.0243, 0, 0.7722], ["S", "2a", 0.2789, 0, 0.6389], ["S", "2a", 0.3456, 0, 0.9436], ["S", "2a", 0.5272, 0, 0.5316], ["S", "2a", 0.662, 0, 0.0276], ["S", "2a", 0.7525, 0, 0.3532], ["S", "2a", 0.9615, 0, 0.2131]], "relaxed_in": "r²SCAN+rVV10", "starting_structure": "a calculated one from the Alexandria database", "slab": {"atoms": 24, "thickness_A": 23.1, "surface_cell": {"a": 3.95, "b": 6.77, "gamma": 106.9}}}, "values": {"mean_surface_energy_J_per_m2": null, "ionisation_energy_eV": null, "electron_affinity_eV": null}, "ground_state": {"method": "r²SCAN+rVV10", "program": "dft", "energy_above_hull_meV_per_atom": 49, "magnetic_order": "none"}, "notes_on_the_results": {"notes": ["As cut, the slab has an electric field inside, from a polar cut or from charge that passes between its sides, and it wasn't relaxed. Another termination of this face needn't have one. Such a field tilts a slab's levels, and makes its energy depend on its thickness. So its figures are unreliable, and none is given as a value.", "The remaining notes are on the crystal's structure and ground state.", "The crystal's relaxation moved far from the starting structure.", "The crystal's strongest bonds, judged by their lengths, formed layers before its relaxation, and now form a three-dimensional network."], "on_the_method": {"known_error": "None applies, since it gives no value."}}, "run_times": {"this_property": ["The learned potential PET-OMat, first guess at the structure, which DFT may not use (12 atoms): 14 s on 4 vCPUs (AMD EPYC).", "The learned potential PET-OMat, screening and relaxations of candidate slabs, 6 runs (at most 128 atoms): from 57 s (1 face) to 3.8 min (14 faces) on 16 vCPUs, summing to 10 min.", "r²SCAN+rVV10 single point, 36 runs: from 9 s (24 atoms, 21 k-points) to 6.9 min (120 atoms, 28 k-points, cell with vacuum) on 16 vCPUs (AMD EPYC), summing to 49 min.", "r²SCAN+rVV10 single point, 5 runs (12 atoms): from 15 s (48 k-points) to 18 s (60 k-points) on 4 vCPUs (AMD EPYC), summing to 83 s.", "r²SCAN+rVV10 relaxation in a fixed cell, 6 runs (cell with vacuum): from 64 s (36 atoms, 5 k-points, 14 steps) to 12 min (120 atoms, 6 k-points, 16 steps) on 16 vCPUs (AMD EPYC), summing to 21 min.", "r²SCAN+rVV10 single point with band energies, 3 runs (cell with vacuum): from 1.7 min (60 atoms, 16 k-points, bands at 16 k-points) to 5.0 min (120 atoms, 8 k-points, bands at 11 k-points) on 16 vCPUs (AMD EPYC), summing to 11 min.", "r²SCAN+rVV10 single point with band energies, 2 runs (12 atoms, bands at 1 k-point): 11 s (36 k-points) and 17 s (81 k-points) on 4 vCPUs (AMD EPYC).", "HSE06 single point with band energies (12 atoms, 81 k-points, bands at 6 k-points): 59 s on 16 vCPUs (AMD EPYC).", "HSE06 single point (72 atoms, 4 k-points, cell with vacuum): 7.5 min on 16 vCPUs (AMD EPYC).", "Together these used 26 vCPU-hours.", "These runs were for 10 cuts of its faces together."]}}